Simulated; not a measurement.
{"formula": "C5H8FNO2", "space_group": "P2_12_12_1", "property": "effective masses", "method": {"name": "r²SCAN+rVV10 without spin–orbit coupling or phonons, as the bare bands' conductivity masses, averaged over each edge's carriers at 300 K", "program": "The DFT code and BoltzTraP2 26.3.1"}, "notes": ["A carrier's mass is the harmonic mean over directions.", "The distance to the next band is the least at one k-point, among the states within 0.1 eV of the edge.", "A density-of-states mass gives the effective density of states at 300 K, and can lie under the conductivity mass where a band isn't parabolic.", "The remaining notes are on the crystal's structure and ground state.", "In a crystal of molecules, the gap in r²SCAN+rVV10 was typically 35 to 45% narrower than by G₀W₀ in our tests."], "caution": "Some of these results are doubtful; see the notes after them.", "values": {"electron_mass_mₑ": 2.1, "electron_masses_by_direction_mₑ": {"along c": 1.7, "along a": 2.2, "along b": 2.4}, "electron_density_of_states_mass_mₑ": 1.8, "effective_density_of_conduction_states_at_300_K_per_cm3": 6.1e+19, "conduction_bottom_at": "Γ", "distance_to_the_next_conduction_band_eV": 0.14, "hole_mass_mₑ": 17, "hole_masses_by_direction_mₑ": {"along a": 14, "along c": 18, "along b": 22}, "hole_density_of_states_mass_mₑ": 15, "effective_density_of_valence_states_at_300_K_per_cm3": 1.4e+21, "valence_top_at": "Γ", "distance_to_the_next_valence_band_eV": 0.0}, "structure": {"cell": {"a": 7.422, "b": 8.387, "c": 8.634}, "sites": [["C", "4a", 0.0075, 0.2254, 0.0854], ["C", "4a", 0.0992, 0.754, 0.2664], ["C", "4a", 0.1012, 0.1578, 0.6885], ["C", "4a", 0.1551, 0.3065, 0.6017], ["C", "4a", 0.2056, 0.6134, 0.2024], ["H", "4a", -0.009, 0.1848, 0.7674], ["H", "4a", 0.0032, 0.7964, 0.1799], ["H", "4a", 0.0419, 0.3816, 0.568], ["H", "4a", 0.0676, 0.0587, 0.6124], ["H", "4a", 0.1232, 0.5308, 0.1355], ["H", "4a", 0.1809, 0.989, 0.24], ["H", "4a", 0.226, 0.1019, 0.9008], ["H", "4a", 0.2273, 0.4504, 0.7964], ["O", "4a", -0.009, 0.8326, 0.5141], ["O", "4a", 0.0919, 0.0942, 0.0783], ["N", "4a", 0.2365, 0.8851, 0.2848], ["F", "4a", 0.2414, 0.2594, 0.4612]], "relaxed_in": "r²SCAN+rVV10", "starting_structure": "a measured one from the Crystallography Open Database"}, "ground_state": {"method": "r²SCAN+rVV10", "program": "dft", "energy_above_hull_meV_per_atom": 201, "magnetic_order": "none"}, "notes_on_the_results": {"on_the_method": {"known_error": "We have no test on crystals of molecules or on bands as narrow as its holes', whose masses depend strongly on the functional, and whose real carriers often hop as small polarons."}}, "run_times": {"this_property": ["r²SCAN+rVV10 single point with band energies, 5 runs (68 atoms, 3×3×3 k-mesh): from 19 s (bands at 26 k-points) to 96 s (bands at 320 k-points) on 16 vCPUs (AMD EPYC), summing to 5.3 min.", "BoltzTraP2, band interpolation and Boltzmann transport (68 atoms, 10 bands, 220 irreducible k-points): 3 s on 4 vCPUs (AMD EPYC).", "Together these used 86 vCPU-minutes."]}}